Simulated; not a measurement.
{"formula": "La4Sn2Sb", "space_group": "I-42d", "property": "relaxed structure and formation energy", "method": {"name": "r²SCAN", "program": "dft", "known_error": "On alloys and other crystals with few anions or none in our tests, it missed measured formation enthalpies by 0.05 eV per atom and volumes by 1.5% on average. Its competing phases and elements may have used any of our builds. Put on one zero, their energies agreed within 0.13 meV per atom in nine of ten, but about one magnetic run in fifty ended in another state."}, "notes": ["A learned potential took the relaxation's first steps, and DFT finished it. No distortion of lower symmetry was looked for, except any that an order of spins or orbitals brings, so the crystal may be unstable against one.", "The values with spin–orbit coupling rest on a further run, with no atom moved and the spins started along c. All the others leave it out.", "The hull is built from a list of measured and predicted phases of these elements, in the same method. Most of those were relaxed by a learned potential and then loosely by DFT, which in a few left the potential's cell as it was.", "The states at the Fermi level are averaged over about 0.1 eV.", "The formation energy is relative to double hcp La, grey Sn and rhombohedral Sb.", "Our list of phases has no other structure of this formula, so none was compared.", "r²SCAN puts grey tin, the reference for Sn, about 0.1 eV per atom too far below white tin, the metal (against the real difference in Mehl et al., arXiv:2010.07168). So a metal's formation energy can be about 0.1 eV too high for each Sn atom, as our fit to measured intermetallics also finds, with a wide scatter. That changes its energy above the hull only where elemental Sn is a competing phase."], "caution": "Some of these results are doubtful; see the notes after them.", "values": {"formation_energy_eV_per_atom": -1.065, "energy_above_hull_meV_per_atom": 2, "cohesive_energy_eV_per_atom": 4.61, "band_gap_eV": 0.0, "states_at_fermi_level_per_eV_per_atom": 0.85, "unenhanced_sommerfeld_coefficient_mJ_per_K2_per_mol_of_atoms": 1.99, "density_g_per_cm3": 6.44, "volume_Å3_per_atom": 33.68, "magnetic_order": "ferromagnetic", "kind_of_order_is_decided_in_this_method": false, "net_moment_μB_per_formula_unit": 0.71, "formation_energy_with_spin_orbit_eV_per_atom": -1.069, "band_gap_with_spin_orbit_eV": 0.0, "dimensions_of_bonding": 3, "is_polar": false, "nearest_neighbours_Å": {"La–Sn": 3.24, "La–Sb": 3.26}, "neighbours": {"La": "4 Sn at 3.24 to 3.55 Å, 2 Sb at 3.26 and 3.55 Å and 3 La (1 at 3.77, 1 at 3.80 and 1 at 3.81 Å)", "Sn": "8 La at 3.24 to 3.55 Å", "Sb": "8 La (4 at 3.26 and 4 at 3.55 Å)"}, "lowest_mixture_of_other_formulas": [{"formula": "La4Sn3", "space_group": "I-43d", "share_of_atoms": 0.667, "formation_energy_eV_per_atom": -0.931, "structure_is_by_analogy": true}, {"formula": "LaSb", "space_group": "Fm-3m", "share_of_atoms": 0.191, "formation_energy_eV_per_atom": -1.534, "structure_is_from": "the Materials Project"}, {"formula": "La2Sb", "space_group": "I4/mmm", "share_of_atoms": 0.143, "formation_energy_eV_per_atom": -1.083, "structure_is_from": "the Materials Project"}], "energy_above_that_mixture_meV_per_atom": 2}, "structure": {"cell": {"a": 9.813, "c": 9.794}, "sites": [["La", "16e", 0.0708, 0.1807, 0.3061], ["Sn", "8d", 0.3741, 0.25, 0.125], ["Sb", "4a", 0, 0, 0]], "relaxed_in": "r²SCAN", "before_relaxation": {"source": "a calculated one, made by putting other elements into a structure from the Materials Project or the Crystallography Open Database and relaxing it with the learned potential PET-OMat", "space_group": "I-42d", "cell": {"a": 9.79, "c": 9.766}, "sites": [["La", "16e", 0.0715, 0.18, 0.3041], ["Sn", "8d", 0.3753, 0.25, 0.125], ["Sb", "4a", 0, 0, 0]]}}, "notes_on_the_results": {"notes": ["The relaxed crystal is itself among the listed phases, one from Alexandria.", "The magnetic order is undecided, since the lowest states are too close to rank with confidence. DFT often gives a metal weak moments that the real one lacks, so this one's may not be real.", "Its states at the Fermi level have no value with spin–orbit coupling, since the ground state and the further runs with it and without it don't all have the same net moment, which may or may not be the coupling's doing."]}, "run_times": {"relaxation_and_ground_state": ["The learned potential PET-MAD, first guess at the structure, which DFT may not use (14 atoms): 14 s on 4 vCPUs (AMD EPYC).", "r²SCAN single point, 2 runs (14 atoms): 41 s (3×3×3 k-mesh, spin-polarised) and 76 s (192 k-points) on 4 vCPUs.", "r²SCAN single point (14 atoms, 192 k-points, spin-polarised): 36 s on 16 vCPUs (AMD EPYC).", "r²SCAN relaxation (14 atoms, 5×5×5 k-mesh, spin-polarised, 5 steps): 54 s on 16 vCPUs (AMD EPYC).", "r²SCAN single point (14 atoms, 5×5×5 k-mesh, light settings): 28 s on 4 vCPUs (AMD EPYC).", "r²SCAN single point, 7 runs (14 atoms, 5×5×5 k-mesh, spin-polarised, light settings): 20 s to 2.1 min each on 16 vCPUs (AMD EPYC), summing to 7.8 min.", "r²SCAN single point with band energies (14 atoms, 192 k-points, bands at 59 k-points, spin-polarised): 99 s on 16 vCPUs (AMD EPYC).", "r²SCAN single point with density of states (14 atoms, 45 k-points, 360-point k-mesh for the density of states, spin-polarised): 2.7 min on 4 vCPUs (AMD EPYC).", "r²SCAN+SOC single point with density of states (14 atoms, 45 k-points, 360-point k-mesh for the density of states): 6.7 min on 16 vCPUs (AMD EPYC).", "Together these used 5.0 vCPU-hours."]}}